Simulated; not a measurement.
{"formula": "Sc8Ag2Sn", "space_group": "C2/m", "property": "relaxed structure and formation energy", "method": {"name": "r²SCAN", "program": "dft", "known_error": "On alloys and other crystals with few anions or none in our tests, it missed measured formation enthalpies by 0.05 eV per atom and volumes by 1.5% on average. Its competing phases and elements may have used any of our builds. Put on one zero, their energies agreed within 0.13 meV per atom in nine of ten, but about one magnetic run in fifty ended in another state."}, "notes": ["A learned potential took the relaxation's first steps, and DFT finished it. No distortion of lower symmetry was looked for, except any that an order of spins or orbitals brings, so the crystal may be unstable against one.", "The values with spin–orbit coupling rest on a further run, with no atom moved and the spins started along c. All the others leave it out.", "The hull is built from a list of measured and predicted phases of these elements, in the same method. Most of those were relaxed by a learned potential and then loosely by DFT, which in a few left the potential's cell as it was.", "In our tests the cohesive energies of 22 transition metals missed by 0.4 eV per atom on average, and a compound carries its elements' errors in proportion.", "The states at the Fermi level are averaged over about 0.1 eV.", "A label such as Sc1 counts that element's sites, in the structure's order.", "The formation energy is relative to hcp Sc (ferromagnetic in r²SCAN, unlike the real metal; the moments lower that metal by about 40 meV per Sc atom), fcc Ag and grey Sn.", "Our list of phases has no other structure of this formula, so none was compared.", "r²SCAN puts grey tin, the reference for Sn, about 0.1 eV per atom too far below white tin, the metal (against the real difference in Mehl et al., arXiv:2010.07168). So a metal's formation energy can be about 0.1 eV too high for each Sn atom, as our fit to measured intermetallics also finds, with a wide scatter. That changes its energy above the hull only where elemental Sn is a competing phase."], "caution": "Some of these results are doubtful; see the notes after them.", "values": {"formation_energy_eV_per_atom": -0.238, "energy_above_hull_meV_per_atom": 53, "cohesive_energy_eV_per_atom": 3.99, "band_gap_eV": 0.0, "states_at_fermi_level_per_eV_per_atom": 0.62, "unenhanced_sommerfeld_coefficient_mJ_per_K2_per_mol_of_atoms": 1.46, "density_g_per_cm3": 4.64, "volume_Å3_per_atom": 22.58, "magnetic_order": "antiferromagnetic", "kind_of_order_is_decided_in_this_method": true, "net_moment_μB_per_formula_unit": 0.0, "formation_energy_with_spin_orbit_eV_per_atom": -0.24, "band_gap_with_spin_orbit_eV": 0.0, "states_at_fermi_level_with_spin_orbit_per_eV_per_atom": 0.62, "dimensions_of_bonding": 3, "is_polar": false, "nearest_neighbours_Å": {"Sc–Ag": 2.77, "Sc–Sn": 3.03}, "neighbours": {"Sc1": "3 Ag (2 at 2.82 and 1 at 3.48 Å), 1 Sn at 3.14 Å and 9 Sc at 3.20 to 3.42 Å", "Sc2": "1 Ag at 2.78 Å, 9 Sc at 2.98 to 3.69 Å and 1 Sn at 3.03 Å [2 more Ag at 3.49 Å]", "Sc3": "3 Ag (1 at 2.85 and 2 at 3.04 Å), 8 Sc at 3.25 to 3.44 Å and 2 Sn at 3.30 Å", "Sc4": "1 Ag at 2.77 Å, 10 Sc at 3.09 to 3.69 Å and 2 Sn at 3.41 Å", "Ag": "10 Sc (7 at 2.77 to 3.04 and 3 at 3.48 to 3.49 Å)", "Sn": "12 Sc at 3.03 to 3.41 Å [cuboctahedron]"}, "shortest_distances_of_other_pairs_Å": {"Ag–Ag": 3.83}, "lowest_mixture_of_other_formulas": [{"formula": "Sc2Ag", "space_group": "Fd-3m", "share_of_atoms": 0.545, "formation_energy_eV_per_atom": -0.195, "structure_is_from": "Alexandria"}, {"formula": "Sc3Sn", "space_group": "P6_3/mmc", "share_of_atoms": 0.364, "formation_energy_eV_per_atom": -0.509, "structure_is_from": "the Materials Project"}, {"formula": "Sc", "share_of_atoms": 0.091}], "energy_above_that_mixture_meV_per_atom": 53}, "structure": {"cell": {"a": 15.566, "b": 4.714, "c": 7.563, "beta": 116.47}, "sites": [["Sc", "4i", 0.0996, 0, 0.464], ["Sc", "4i", 0.185, 0, 0.9581], ["Sc", "4i", 0.3397, 0, 0.7724], ["Sc", "4i", 0.4479, 0, 0.2636], ["Ag", "4i", 0.2977, 0, 0.3649], ["Sn", "2a", 0, 0, 0]], "relaxed_in": "r²SCAN", "before_relaxation": {"source": "a calculated one from the Alexandria database", "space_group": "C2/m", "cell": {"a": 15.364, "b": 4.744, "c": 7.651, "beta": 117.03}, "sites": [["Sc", "4i", 0.0983, 0, 0.4624], ["Sc", "4i", 0.186, 0, 0.9566], ["Sc", "4i", 0.3479, 0, 0.7908], ["Sc", "4i", 0.4412, 0, 0.271], ["Ag", "4i", 0.2887, 0, 0.3774], ["Sn", "2a", 0, 0, 0]]}}, "notes_on_the_results": {"notes": ["DFT often gives a metal weak moments that the real one lacks, so this one's may not be real."]}, "run_times": {"relaxation_and_ground_state": ["The learned potential PET-MAD, first guess at the structure, which DFT may not use (11 atoms): 17 s on 4 vCPUs (Intel Xeon).", "r²SCAN single point, 2 runs (11 atoms): 17 s (200 k-points, light settings) and 25 s (45 k-points, spin-polarised) on 4 vCPUs (AMD EPYC).", "r²SCAN single point, 20 runs (spin-polarised): from 14 s (11 atoms, 192 k-points, light settings) to 2.1 min (22 atoms, 96 k-points, light settings) on 16 vCPUs (AMD EPYC), summing to 17 min.", "r²SCAN relaxation, 2 runs (spin-polarised): 50 s (11 atoms, 160 k-points, 6 steps) and 77 s (22 atoms, 90 k-points, 5 steps) on 16 vCPUs (AMD EPYC).", "r²SCAN single point with band energies (22 atoms, 240 k-points, bands at 250 k-points, spin-polarised): 3.6 min on 16 vCPUs (AMD EPYC).", "r²SCAN single point with density of states (22 atoms, 48 k-points, 384-point k-mesh for the density of states, spin-polarised): 66 s on 16 vCPUs (AMD EPYC).", "r²SCAN+SOC single point with density of states (22 atoms, 48 k-points, 384-point k-mesh for the density of states): 6.6 min on 16 vCPUs (AMD EPYC).", "Together these used 8.2 vCPU-hours."]}}